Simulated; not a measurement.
{"formula": "Eu3ReO6", "space_group": "P2_1/c", "property": "electric field gradients and quadrupole couplings", "method": {"name": "r²SCAN", "program": "dft", "known_error": "In our tests on 74 crystals, none a known magnet or with a U, 83 quadrupole couplings lay typically 10% from the measured ones, but small ones can be far off, and in four salts with nearly degenerate d orbitals Fe's Mössbauer splittings were mostly 1.6 to 3 times too large."}, "notes": ["Spin–orbit coupling is left out, which can move the gradients at and beside Eu and Re. In our tests it moved some heavy elements' by next to nothing, and Bi's in Bi₂Se₃ by over half.", "The gradients are those of the magnetic state, whose order, uneven filling of the orbitals or slight distortion can give a site a gradient or an asymmetry that the structure's symmetry forbids.", "The remaining notes are on the crystal's structure and ground state.", "r²SCAN can make the volume of a compound of divalent Eu 5% too small.", "The magnetic orders were compared without spin–orbit coupling, which is strong on Re, and can change which is lowest.", "r²SCAN can give a metal moments that are too large, or that the real one lacks, and can choose the wrong order."], "caution": "Some of these results are doubtful; see the notes after them.", "values": {"sites": null}, "structure": {"cell": {"a": 5.737, "b": 5.942, "c": 10.105, "beta": 125.63}, "sites": [["Eu", "2a", 0, 0, 0], ["Eu", "4e", 0.2331, 0.0584, 0.7531], ["Re", "2d", 0.5, 0, 0.5], ["O", "4e", 0.163, 0.1827, 0.4404], ["O", "4e", 0.2633, 0.7208, 0.4363], ["O", "4e", 0.3905, 0.0423, 0.275]], "relaxed_in": "r²SCAN", "starting_structure": "a calculated one from the Open Quantum Materials Database"}, "ground_state": {"method": "r²SCAN", "program": "dft", "energy_above_hull_meV_per_atom": 25, "magnetic_order": "ferromagnetic"}, "notes_on_the_results": {"notes": ["The gradients are for atoms at rest. Vzz is the tensor's principal value of largest size, in 10²¹ V/m², and η its asymmetry. C_Q is the size of eQVzz/h, for ¹⁸⁷Re, which has spin 5/2 and Q = +1940 mb (Stone, IAEA, INDC(NDS)-0833, 2021). A site's number counts its element's sites in the structure's order. None is given as a value, since a gradient at Re didn't settle.", "The gradient at Re didn't settle, since its Vzz of about −6.24 changes by 3.13 on a coarser mesh of k-points.", "Vzz at other sites: Eu1 +4.27, Eu2 −11.1 (with η = 0.96, so of unsure sign), O1 −2.80, O2 −3.47 (with η = 0.84, so of unsure sign), O3 +3.36. Vzz at Eu is unsure, since the f shell isn't half full, and this calculation can't be relied on for which of its orbitals are filled.", "At another element's site that isn't called unsure, a coarser mesh of k-points may change the gradient by up to a quarter, or by 0.04 × 10²¹ V/m² where it is small.", "The remaining notes are on the crystal's structure and ground state.", "Its Eu has a moment of about 6 μB, which marks it as trivalent, or nearly so. The real trivalent ion has no moment in its ground state, since its orbital moment, which is left out here, cancels its spin. r²SCAN also puts its one empty majority-spin 4f level at or just above the Fermi level, which closes any real gap or makes it far too narrow.", "r²SCAN puts europium's filled 4f states too high, which often closes a gap, and then makes its magnetic order unreliable. In that functional the crystal's electrons nearly fill whole bands, so the real one may well be a semiconductor."]}, "run_times": {"this_property": ["r²SCAN single point with electric field gradients, with its SCF unconverged, 2 runs (20 atoms, spin-polarised, 800 eV cutoff): 16 min (336 k-points) and 37 min (672 k-points) on 16 vCPUs (Intel Xeon).", "r²SCAN single point with electric field gradients (20 atoms, 672 k-points, spin-polarised, 800 eV cutoff): 51 min on 16 vCPUs (Intel Xeon).", "r²SCAN single point with electric field gradients (20 atoms, 336 k-points, spin-polarised, 800 eV cutoff): 20 min on 32 vCPUs (Intel Xeon).", "Together these used 38 vCPU-hours."]}}